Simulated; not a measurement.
{"material": "A monolayer of SnSiSe₂ (Si and Se above, Sn and Se below), of SnS's type", "series": ["Monolayers of SnS's type, with X and Se above, Sn and Se below: the element X changes", "Monolayers of SnS's type, with Si and Se above, X and Se below: the element X changes", "Monolayers of SnS's type, with Si and X above, Sn and X below: the element X changes", "Monolayers of SnS's type, with Si and X above, Sn and Se below: the element X changes", "Monolayers of SnS's type, with Si and Se above, Sn and X below: the element X changes"], "method": "Plane-wave PAW DFT in VASP, with static nuclei and a dipole correction, for a free-standing layer. It's relaxed in r²SCAN+rVV10 at 500 eV and 10×10 k-points, and everything is relaxed again in each of r²SCAN, PBEsol and LDA. In LDA, in which some of its forms have small gaps, the energies of its path and forms are instead from single points on those structures, with 20×20 k-points. The polar form's lattice is relaxed. HSE06 gives single points on the r²SCAN+rVV10 structures, at 350 eV and 8×8 k-points. Levels are generalised Kohn–Sham ones, on the mesh and the lines of symmetry, or for HSE06 on its mesh and at the main method's edges and valleys. Spin–orbit coupling is left out unless it's named, and starts with spin were tried in r²SCAN+rVV10. The layer's type of structure is assumed, and it may never have been made in that form. The polar form is tested by shaking it and relaxing it again without symmetry, in one cell. A reversal is the same in every cell, on the polar form's lattice. Its path is a climbing-image elastic band without symmetry, by way of the lowest of several forms that lie midway between the polarities. Any other of those that lies under that band's top gets a band too, and the lowest top, to within 1%, is the barrier. It's tested for a lower way beside it, by its curvatures or, if it's a midway form, by a shake. HSE06's barrier is only the highest of its energies at the summits and wells of r²SCAN+rVV10's path, and not its own saddle's. Real layers switch by nuclei and moving walls, so the barrier gives no coercive field or Curie temperature. The FFT grids are set by hand, so that compared runs share them, and VASP warns wherever one is under its accurate size.", "definitions": "The layer has two puckered planes, in a rectangular cell of 4 atoms. Its polar shift is the metals' along x (armchair), against the chalcogens that they face across the layer. The polarisation is the dipole per area, from Berry phases on the straight way from no shift, and the effective charge is a metal's share of that dipole over the shift. The potential's step is the electrostatic potential in the vacuum above less that below, and so is positive where the dipole points up. An electron's vacuum level is that much higher below than above. The barrier is the top of the path over the polar form, with that form's lattice held. A free lattice could instead turn its polar axis by way of the form with the shift along the diagonal, which lies far lower.", "known_errors": ["Against measurements, r²SCAN+rVV10's mean absolute error, as a share of their mean, is 0.4% for lattice constants (16 values; 8% in changes between like cases, with 15 of 16 the right way; mark met); 21% for polar displacements in the types of NbOI₂ and CuInP₂S₆ (8 values, mostly too low; 33% in changes between like cases, with 5 of 5 the right way; mark missed); 5% for the metals' pairing in NbOI₂'s type (3 values, mostly too high; 16% in changes between like cases, with 3 of 3 the right way; mark met); and it's right on whether one cell is polar, antipolar or centred for 17 of 17 compounds (mark met). The marks are our own, and were set beforehand. Nearly all those measurements are of bulk crystals, and some at room temperature. They don't include the lattices of SnS, SnSe, GeS or GeSe, on which the methods differ far more.", "Polarisations and barriers weren't checked against measurements. In an early sample of these monolayers, r²SCAN+rVV10's barriers differ from the RPA's by 4.6% (4 cases, mostly above, and 8% at worst). A barrier depends steeply on the lattice. Repeats with other shakes and four times the search found no lower form, and moved the relaxed barriers by up to 0.2 meV a cell in SnS, GeSe and In₂Se₃, and 2.5 meV (0.9%) in CuInP₂S₆.", "In an early sample, Quantum ESPRESSO differs from VASP by 0.1% (2 cases, mostly below, and 0.8% at worst) in the polarisation, and 3.0% (2 cases, and 47% at worst) in the barrier. Each such percentage is the sum of the differences' sizes over the sum of the values'. A later case can differ by more than the sample's worst.", "Band edges and gaps weren't checked against measurements. These methods' gaps, HSE06's included, are usually under a free layer's quasiparticle gap."], "doubts": ["Some of these results are doubtful; see the notes after them."], "verdict": {"r²SCAN+rVV10": "The polar form is a local minimum.", "r²SCAN": "The polar form is a local minimum.", "PBEsol": "The polar form is a local minimum.", "LDA": "The polar form is a local minimum.", "methods_agree_on_whether_it_has_a_stable_polar_form": "yes", "lower_forms": "Another form, listed below or met on the path of reversal, lies under it by at least 316 meV a cell in r²SCAN+rVV10, 289 meV a cell in r²SCAN, 261 meV a cell in PBEsol and 204 meV a cell in LDA."}, "form_relaxed_from_a_polar_start": {"r²SCAN+rVV10": {"lattice_A": [4.825, 3.782], "thickness_A": 2.77, "polar_shift_A": 0.638}, "r²SCAN": {"lattice_A": [4.949, 3.774], "thickness_A": 2.76, "polar_shift_A": 0.702}, "PBEsol": {"lattice_A": [4.307, 3.972], "thickness_A": 2.66, "polar_shift_A": 0.34}, "LDA": {"lattice_A": [4.246, 3.951], "thickness_A": 2.65, "polar_shift_A": 0.32}, "r²SCAN+rVV10_bonds_A": ["Sn: 3 Se at 2.72, 2 Se at 3.49", "Si: 1 Se at 2.44, 2 Se at 2.51"], "polarisation_pC_per_m": {"r²SCAN+rVV10": 495.0, "r²SCAN": 509.0, "PBEsol": 328.0, "LDA": 323.0, "HSE06": 492.0}, "effective_charge_e": {"r²SCAN+rVV10": 4.4, "r²SCAN": 4.2, "PBEsol": 5.2, "LDA": 5.3, "HSE06": 4.4}, "potential's_step_V": {"r²SCAN+rVV10": -0.875, "r²SCAN": -0.883, "PBEsol": -0.78, "LDA": -0.738, "HSE06": -0.906}, "gap_eV": {"r²SCAN+rVV10": 1.058, "r²SCAN": 1.193, "PBEsol": 0.524, "PBEsol with spin–orbit coupling": 0.472, "LDA": 0.503, "HSE06": 1.351}, "valence_and_conduction_edges_against_the_vacuum_above_eV": {"r²SCAN+rVV10": [-5.469, -4.411], "r²SCAN": [-5.597, -4.404], "PBEsol": [-4.673, -4.148], "PBEsol with spin–orbit coupling": [-4.634, -4.162], "LDA": [-4.766, -4.262], "HSE06": [-5.667, -4.316]}, "their_places": {"r²SCAN+rVV10": ["0.80 of the way from Γ to X", "Y"], "PBEsol with spin–orbit coupling": ["0.80 of the way from Γ to X", "0.85 of the way from Γ to Y"], "HSE06": ["0.80 of the way from Γ to X", "Y"]}}, "other_forms'_energies_on_that_lattice_meV_per_cell": {"with no polar shift": {"r²SCAN+rVV10": 711.9, "r²SCAN": 871.91, "PBEsol": 147.55, "LDA": 124.12, "HSE06": 735.69}, "with the shift turned along y": {"r²SCAN+rVV10": 655.56, "r²SCAN": 792.7, "PBEsol": 104.14, "LDA": 87.36}, "with the cell's two metals shifted opposite ways": {"r²SCAN+rVV10": 211.89, "r²SCAN": 222.75, "PBEsol": "relaxes to the polar form", "LDA": "relaxes to the polar form"}, "relaxed from a start with the two planes slid opposite ways, and the metals close together between the chalcogens": {"r²SCAN+rVV10": -316.48, "r²SCAN": -289.01, "PBEsol": -261.42, "LDA": -203.8}}, "other_forms'_energies_on_their_own_lattices_meV_per_cell": {"with no polar shift": {"r²SCAN+rVV10": 238.1, "r²SCAN": 277.25, "PBEsol": 90.77, "LDA": 78.48}, "with the shift along the diagonal": {"r²SCAN+rVV10": 106.72, "r²SCAN": 131.35, "PBEsol": 22.43, "LDA": 19.75}}, "reversal_with_the_lattice_held": {"barrier_meV_per_cell": {"r²SCAN+rVV10": 620.1, "r²SCAN": 725.51, "PBEsol": 104.17, "LDA": 87.44, "HSE06": 633.97}, "methods_agree_that_the_top_is_above_the_polar_form": "yes", "route": {"r²SCAN+rVV10": "Relaxed along its whole length. At its top the upper and lower metals' shifts are 0.05 and −0.35 Å along x, and their mean is 0.31 Å along y.", "r²SCAN": "Relaxed along its whole length. At its top the upper and lower metals' shifts are 0.02 and −0.39 Å along x, and their mean is 0.36 Å along y.", "PBEsol": "Relaxed along its whole length. At its top the shift is turned along y.", "LDA": "Relaxed along its whole length. At its top the shift is turned along y."}, "r²SCAN+rVV10_path": {"distance_over_all_atoms_A": [0.0, 0.3, 0.73, 1.04, 1.35, 1.71, 2.04, 2.36, 2.85, 3.16], "energy_meV_per_cell": [0.0, 118.8, 267.6, 225.5, 217.9, 239.6, 450.1, 620.1, 173.0, 0.0], "polar_shift_A": [0.64, 0.48, 0.18, 0.16, 0.11, 0.16, 0.06, -0.15, -0.49, -0.64], "bonds_at_the_top_A": ["Sn: 1 Se at 2.64, 1 Se at 2.79, 1 Se at 2.83, 1 Se at 3.34, 1 Se at 3.36", "Si: 1 Se at 2.38, 1 Se at 2.70, 1 Se at 2.78, 1 Se at 3.43, 1 Se at 3.49"], "largest_force_left_at_the_top_eV_per_A": 0.017}}, "other_forms_in_larger_cells": {"search": "The learned potential PET-MAD relaxed 96 shaken starts in cells of 1×1, 2×1, 1×2, 3×1 and 2×2, on the polar form's lattice. r²SCAN+rVV10 then roughly relaxed its lowest other forms, which can lead back to one that is listed above.", "r²SCAN+rVV10": [{"cell": "2×2", "energy_over_the_polar_form_meV_per_cell": -150.0, "space_group_within_0.1_A": "P1", "size_of_its_step_V": 0.58, "thickness_A": 3.45}, {"cell": "2×2", "energy_over_the_polar_form_meV_per_cell": -50.0, "space_group_within_0.1_A": "P1", "size_of_its_step_V": 0.59, "thickness_A": 3.37}]}, "r²SCAN+rVV10_structure_relaxed_from_a_polar_start": {"cell_A": [[4.8249, 0.0, 0.0], [0.0, 3.7822, 0.0], [0.0, 0.0, 17.0]], "fractional_positions": {"Si": "0.1161 0.0000 0.5814", "Sn": "0.6070 0.5000 0.4187", "Se": "0.4552 0.5000 0.5728; 0.0035 0.0000 0.4415"}}, "notes_on_the_results": {"doubts": ["In r²SCAN+rVV10 and r²SCAN the Berry phase can't be followed from no shift, as when the gap closes on the way. A polarisation is then given only if its last points are smooth, on the smallest branch that points the way in which it grows.", "In r²SCAN+rVV10, r²SCAN and PBEsol the gap closes with no polar shift or at the top, so those energies depend more on the k-mesh."]}, "run_times": ["r²SCAN+rVV10 relaxation in VASP, 2 runs (4 atoms): 605 to 1,163 s each on 8 vCPUs (AMD EPYC, Intel Xeon).", "r²SCAN+rVV10 relaxation in VASP, 10 runs (4 atoms): 160 to 837 s each on 16 vCPUs (AMD EPYC, Intel Xeon).", "r²SCAN+rVV10 single point and bands in VASP (4 atoms): 146 s on 32 vCPUs (AMD EPYC).", "r²SCAN+rVV10 elastic band in VASP, 2 runs (4 atoms): 921 to 1,825 s each on 32 vCPUs (AMD EPYC).", "r²SCAN+rVV10 Berry phases in VASP (4 atoms): 533 s on 32 vCPUs (AMD EPYC).", "r²SCAN relaxation in VASP, 10 runs (4 atoms): 121 to 826 s each on 16 vCPUs (AMD EPYC, Intel Xeon).", "r²SCAN single point and bands in VASP (4 atoms): 197 s on 32 vCPUs (AMD EPYC).", "r²SCAN relaxation in VASP (4 atoms): 417 s on 8 vCPUs (AMD EPYC).", "r²SCAN elastic band in VASP, 2 runs (4 atoms): 779 to 1,890 s each on 32 vCPUs (AMD EPYC, Intel Xeon).", "r²SCAN Berry phases in VASP (4 atoms): 335 s on 32 vCPUs (AMD EPYC).", "PBEsol relaxation in VASP, 9 runs (4 atoms): 54 to 588 s each on 8 vCPUs (AMD EPYC, Intel Xeon).", "PBEsol single point and bands in VASP (4 atoms): 79 s on 16 vCPUs (AMD EPYC).", "PBEsol single point and bands with spin–orbit coupling in VASP (4 atoms): 237 s on 32 vCPUs (Intel Xeon).", "PBEsol relaxation in VASP, 2 runs (4 atoms): 198 to 349 s each on 16 vCPUs (AMD EPYC, Intel Xeon).", "PBEsol elastic band in VASP (4 atoms): 922 s on 32 vCPUs (AMD EPYC).", "PBEsol Berry phases in VASP (4 atoms): 238 s on 16 vCPUs (AMD EPYC).", "LDA relaxation in VASP, 9 runs (4 atoms): 47 to 480 s each on 8 vCPUs (AMD EPYC, Intel Xeon).", "LDA single point and bands in VASP (4 atoms): 36 s on 16 vCPUs (Intel Xeon).", "LDA relaxation in VASP, 2 runs (4 atoms): 270 to 891 s each on 16 vCPUs (AMD EPYC).", "LDA elastic band in VASP (4 atoms): 848 s on 32 vCPUs (AMD EPYC).", "LDA Berry phases in VASP (4 atoms): 306 s on 16 vCPUs (AMD EPYC).", "LDA single points in VASP, 9 runs (4 atoms): 50 to 133 s each on 16 vCPUs (AMD EPYC, Intel Xeon).", "LDA single points in VASP, 9 runs (4 atoms): 51 to 150 s each on 32 vCPUs (AMD EPYC, Intel Xeon).", "HSE06 single point in VASP, 5 runs (4 atoms): 456 to 1,174 s each on 32 vCPUs (AMD EPYC, Intel Xeon).", "r²SCAN+rVV10 single points with spin in VASP, 2 runs (4 atoms): 458 to 474 s each on 16 vCPUs (AMD EPYC, Intel Xeon).", "HSE06 Berry phases in VASP (4 atoms): 450 s on 16 vCPUs (AMD EPYC).", "a search for other forms with the learned potential PET-MAD (16 atoms): 111 s on 16 vCPUs (AMD EPYC).", "r²SCAN+rVV10 relaxation in VASP, 2 runs (16 atoms): 527 to 737 s each on 32 vCPUs (AMD EPYC, Intel Xeon).", "r²SCAN+rVV10 single points in VASP (16 atoms): 1,198 s on 16 vCPUs (AMD EPYC)."]}